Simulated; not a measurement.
{"formula": "La2Ni2Al", "space_group": "P4/mbm", "property": "electric field gradients and quadrupole couplings", "method": {"name": "r²SCAN", "program": "our DFT code", "known_error": "In our tests on 74 crystals, 83 quadrupole couplings of various elements lay typically 10% from the measured ones, and within 25% four times in five, though small ones can be far off."}, "notes": ["The gradients are for atoms at rest. Vzz is the tensor's principal value of largest size. A coupling is the size of eQVzz/h, for the isotope's tabulated quadrupole moment Q (Stone, IAEA, INDC(NDS)-0833, 2021).", "The gradient at Ni is less sure than the known error says. In our repeats of gradients over 0.3 × 10²¹ V/m² that passed our other checks, our DFT code's and VASP's sizes differed by over a quarter at 17 of 48 sites of Ni and 12 of 44 of Ir, against 4% of all others."], "caution": "Some of these results are doubtful; see the notes after them.", "structure": {"cell": {"a": 7.354, "c": 3.942}, "sites": [["La", "4g", 0.1803, 0.6803, 0], ["Ni", "4h", 0.3772, 0.8772, 0.5], ["Al", "2b", 0, 0, 0.5]], "relaxed_in": "r²SCAN", "starting_structure": "a calculated one from the Alexandria database"}, "values": {"sites": {"La": {"Vzz_1e21_V_per_m2": 7.96, "asymmetry": 0.61, "isotope": "139La", "quadrupole_coupling_size_MHz": 39.6, "highest_NQR_line_MHz": 8.16}, "Ni": {"Vzz_1e21_V_per_m2": 6.24, "asymmetry": 0.27, "isotope": "61Ni", "quadrupole_coupling_size_MHz": 24.4, "highest_NQR_line_MHz": 12.4}, "Al": {"Vzz_1e21_V_per_m2": 0.97, "asymmetry": 0.0, "Vzz_axis": "along c", "isotope": "27Al", "quadrupole_coupling_size_MHz": 3.44, "highest_NQR_line_MHz": 1.03}}}, "ground_state": {"method": "r²SCAN", "program": "our DFT code", "energy_above_hull_meV_per_atom": 73, "magnetic_order": "none"}, "notes_on_the_results": {"notes": ["By Löwdin's projections, Al's p orbital along the axis of Vzz holds 0.69 electrons, and the two across it 0.78 each on average. These counts move charge from anions to cations, so they compare only between sites with like neighbours, and to about 0.03 electron. In our tests an imbalance of under 0.2 electron followed the gradient poorly.", "At La and Ni, a coarser mesh of k-points may change the gradient by up to a quarter, or by 0.04 × 10²¹ V/m² where it is small.", "The remaining notes are on the crystal's structure and ground state.", "Another structure of this formula, one built by analogy in space group Immm, lies 48 meV per atom below the crystal."]}, "run_times": {"this_property": ["Our DFT code, r²SCAN single point with electric field gradients (10 atoms, 1,792 k-points): 27 s on 16 vCPUs (Intel Xeon).", "Our DFT code, r²SCAN single point with electric field gradients (10 atoms, 882 k-points): 61 s on 4 vCPUs (Intel Xeon).", "Our DFT code, r²SCAN single point (10 atoms, 400 k-points): 58 s on 4 vCPUs (Intel Xeon).", "Together these used 15 vCPU-minutes."]}}